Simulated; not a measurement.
{"formula": "BiHP4O12", "space_group": "P-1", "property": "band gap under pressure", "method": {"name": "r²SCAN, from cells of slightly less and more volume with the shape and atoms relaxed, at 0 K", "program": "dft", "known_error": "In our tests of r²SCAN on nine mostly stiff crystals without moments, the gap's dE/d ln V was on average 1.0 eV from the measured one and its dE/dP 7 meV per GPa, though a soft crystal's error per GPa can be many times that."}, "notes": ["The slopes leave out spin–orbit coupling, which can change them.", "The remaining notes are on the crystal's structure and ground state.", "With spin–orbit coupling a gap in r²SCAN is usually too narrow, so it needn't be nearer the real one than the gap without."], "values": {"gap_slope_with_pressure_meV_per_GPa": 35.8, "gap_slope_with_log_volume_eV": -1.1, "least_direct_gap_slope_with_log_volume_eV": -1.38, "hydrostatic_bulk_modulus_GPa": 30.6}, "structure": {"cell": {"a": 7.106, "b": 8.645, "c": 8.877, "alpha": 98.75, "beta": 112.02, "gamma": 107.86}, "sites": [["Bi", "2i", 0.0966, 0.2636, 0.261], ["H", "2i", 0.482, 0.8579, 0.7583], ["P", "2i", 0.0795, 0.3855, 0.6599], ["P", "2i", 0.2073, 0.1921, 0.893], ["P", "2i", 0.3884, 0.7104, 0.42], ["P", "2i", 0.4304, 0.8708, 0.1591], ["O", "2i", 0.0416, 0.0305, 0.7563], ["O", "2i", 0.1125, 0.5678, 0.696], ["O", "2i", 0.1734, 0.3156, 0.5547], ["O", "2i", 0.1709, 0.3526, 0.8421], ["O", "2i", 0.1793, 0.7372, 0.4252], ["O", "2i", 0.1927, 0.8009, 0.0421], ["O", "2i", 0.2414, 0.2122, 0.0716], ["O", "2i", 0.3226, 0.5407, 0.3012], ["O", "2i", 0.4331, 0.9385, 0.8092], ["O", "2i", 0.4429, 0.2393, 0.3985], ["O", "2i", 0.4494, 0.2286, 0.9026], ["O", "2i", 0.4783, 0.8585, 0.3452]], "relaxed_in": "r²SCAN", "starting_structure": "a measured one from the Crystallography Open Database"}, "ground_state": {"method": "r²SCAN", "program": "dft", "energy_above_hull_meV_per_atom": 0, "band_gap_eV": 5.77, "band_gap_with_spin_orbit_eV": 4.66, "magnetic_order": "none"}, "notes_on_the_results": {"notes": ["With 2% less and more volume (steps of 0.02 in ln V), and the shape and atoms relaxed, the pressure changes by +0.66 and −0.56 GPa, which is a bulk modulus of 30.6 GPa. Each 1% of volume changes a by 0.31%, b by 0.27% and c by 0.17%, and the angles too.", "The r²SCAN gap changes by +23 meV when squeezed and by −21 meV when stretched, so dE/d ln V is −1.10 eV and dE/dP is 35.8 meV per GPa.", "The least direct gap changes by +28 meV when squeezed and by −28 meV when stretched, so its dE/d ln V is −1.38 eV and its dE/dP is 45.1 meV per GPa.", "The remaining notes are on the crystal's structure and ground state.", "Without spin–orbit coupling, a wide gap in r²SCAN of an oxide of Bi is typically within about 10% of the measured edge of absorption."]}, "run_times": {"this_property": ["r²SCAN relaxation in a fixed cell, 11 runs (36 atoms, 96 k-points): from 54 s (5 steps) to 1.8 min (9 steps) on 16 vCPUs (AMD EPYC), summing to 14 min.", "r²SCAN single point with band energies, 3 runs (36 atoms, 24 k-points): from 14 s (bands at 51 k-points) to 20 s (bands at 55 k-points) on 16 vCPUs (AMD EPYC), summing to 52 s.", "Together these used 4.0 vCPU-hours."]}}